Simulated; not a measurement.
{"formula": "Zn3MnSe4", "space_group": "P-43m", "property": "magnetic ground state among collinear orders", "method": {"name": "r²SCAN", "program": "dft", "known_error": "On insulators without a U in our tests, it told rightly whether a magnet has a net moment or is an antiferromagnet in 124 of 135, missed measured ordered moments by 0.4 μB on average, and gave an order to 9 of 22 that really have none. Its competing phases and elements may have used any of our builds. Put on one zero, their energies agreed within 0.13 meV per atom in nine of ten, but about one magnetic run in fifty ended in another state."}, "notes": ["The moments are spins alone, and a site's is that within a sphere whose radius is about 0.4 of its atom's shortest bond."], "caution": "Some of these results are doubtful; see the notes after them.", "structure": {"cell": {"a": 5.735}, "sites": [["Zn", "3c", 0, 0.5, 0.5], ["Mn", "1b", 0.5, 0.5, 0.5], ["Se", "4e", 0.2447, 0.2447, 0.2447]], "relaxed_in": "r²SCAN", "starting_structure": "a calculated one from the Alexandria database"}, "values": {"magnetic_order": "antiferromagnetic", "kind_of_order_is_decided_in_this_method": true, "net_moment_μB_per_formula_unit": 0.0, "site_moments_μB": {"Mn": [4.13, -4.13], "Se": [0.06, -0.06]}, "list_of_orders": [{"order": "the ground state's order (spins opposed in 1/3 of the Mn–Mn pairs at 5.73 Å)", "energy_meV_per_magnetic_atom": -2.9}, {"order": "spins opposed in 2/3 of the Mn–Mn pairs at 5.73 Å", "energy_meV_per_magnetic_atom": -1.6}, {"order": "parallel spins", "energy_meV_per_magnetic_atom": 0}, {"order": "spins opposed in all of the Mn–Mn pairs at 5.73 Å", "energy_meV_per_magnetic_atom": 3.2}]}, "ground_state": {"method": "r²SCAN", "program": "dft", "energy_above_hull_meV_per_atom": 123}, "notes_on_the_results": {"notes": ["By their coarse meshes of k-points, the list's energies can be several meV off.", "Another structure of this formula, one built by analogy with a form of MgZn₃Se₄, in space group I-42m, lies 110 meV per atom below the crystal.", "Spins are opposed in 1/3 of the Mn–Mn pairs at 5.73 Å and in 2/3 at 8.11 Å. The spins form alternating (100) layers, 5.7 Å apart.", "This is the lowest state found from four collinear starts. The list's distances and energies, per Mn, are from rougher runs with fewer k-points, on the structure relaxed from parallel spins. With the full k-points, and relaxed only where that promised a gain, this state lies 2.9 meV per Mn below parallel spins. Relaxing this order promised next to no gain, so its structure is the one to which the parallel start relaxed.", "Without a U, the gap in r²SCAN of a compound with moments on an open d shell can be several times too narrow."]}}